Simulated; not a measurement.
{"formula": "SmCuSn", "space_group": "P6_3mc", "property": "Seebeck coefficient against doping and temperature", "of": {"carriers": "holes"}, "method": {"name": "Boltzmann equation at a constant relaxation time, on HSE06's bands without spin–orbit coupling, as our own script fitted them to its levels and r²SCAN's", "program": "Our DFT code and BoltzTraP2 26.3.1", "known_error": "In our tests on five undoped semimetals at 300 K, it had the wrong sign in two, and missed the measured coefficients by 8 to 79 μV/K, while it gave another, Fe₂VAl, a false gap of about 1 eV. In later tests with our DFT code on ScAs and WSi₂, whose bands overlap by over 1 eV, it had the right signs, and missed their small coefficients by up to 7 μV/K. Our only test on a doped crystal whose bands overlap by over 0.1 eV in r²SCAN was Cu₃SbSe₄, which is really a semiconductor, and there it missed measured coefficients by up to 370 μV/K. Those tests were with spin–orbit coupling."}, "notes": ["Each mass is that of one parabolic band with as many holes and the same conductivity or Seebeck coefficient. Those are of the holes alone, and count the undoped crystal's own among them. The Seebeck mass is null where no such band was found.", "The values without an axis are for grains of all orientations side by side.", "While one sign of carrier conducts, the coefficient depends on how the relaxation time changes with energy, and not on its length. The second set of values has scattering in proportion to the density of states, which in doped crystals missed measurements by more, nearly always falling short, and sometimes had the wrong sign. Among undoped semimetals it had the measured sign in CoSi, NbP, NbAs, TaAs and ScAs, but on r²SCAN's bands not in Fe₂VAl.", "Doping only moves the Fermi level in the static crystal's bands, which is crude at 10²¹ per cm³. Phonon drag and polarons are left out, and whether the crystal can be so doped or so heated isn't calculated.", "The remaining notes are on the crystal's structure and ground state.", "Sm is calculated as trivalent, with its 4f electrons held in the core, so their moment and levels are left out. Its PAW file is pslibrary's, regenerated with an added f projector that was set by agreement with VASP.", "The ground state's values with spin–orbit coupling are our DFT code's without it, plus the changes that VASP finds in r²SCAN, since our DFT code can't add it with our PAW files that hold 4f electrons in the core."], "caution": "Some of these results are doubtful; see the notes after them.", "structure": {"cell": {"a": 4.553, "c": 7.491}, "sites": [["Sm", "2a", 0, 0, 0], ["Cu", "2b", "1/3", "2/3", 0.1835], ["Sn", "2b", "1/3", "2/3", 0.7686]], "relaxed_in": "r²SCAN", "starting_structure": "a calculated one from the Materials Project"}, "values": {"net_doping_per_cm3": [1e+18, 1e+19, 1e+20, 1e+21], "seebeck_coefficient_microvolt_per_K": {"300 K": [-13, -13, -12, 0], "600 K": [-22, -22, -20, 8], "900 K": [-27, -27, -24, 15]}, "seebeck_coefficient_with_scattering_by_density_of_states_microvolt_per_K": {"300 K": [16, 16, 19, -49], "600 K": [44, 44, 47, -49], "900 K": [54, 54, 52, -38]}, "seebeck_coefficient_by_axis_microvolt_per_K": {"a": {"300 K": [-12, -12, -12, -5], "600 K": [-21, -20, -19, 0], "900 K": [-25, -25, -23, 5]}, "c": {"300 K": [-17, -17, -15, 21], "600 K": [-30, -30, -25, 40], "900 K": [-37, -37, -30, 52]}}, "conductivity_over_relaxation_time_1e18_per_ohm_m_s": {"300 K": [82, 81, 79, 77], "600 K": [82, 82, 79, 78], "900 K": [83, 83, 81, 79]}, "conductivity_over_relaxation_time_by_axis_1e18_per_ohm_m_s": {"a": {"300 K": [100, 100, 100, 92], "600 K": [100, 100, 100, 93], "900 K": [110, 110, 100, 95]}, "c": {"300 K": [35, 35, 34, 46], "600 K": [37, 36, 35, 46], "900 K": [39, 39, 37, 47]}}, "undoped_seebeck_coefficient_microvolt_per_K": {"300 K": -13, "600 K": -22, "900 K": -27}, "undoped_seebeck_coefficient_with_scattering_by_density_of_states_microvolt_per_K": {"300 K": 16, "600 K": 44, "900 K": 54}, "undoped_seebeck_coefficient_by_axis_microvolt_per_K": {"a": {"300 K": -12, "600 K": -21, "900 K": -25}, "c": {"300 K": -17, "600 K": -30, "900 K": -38}}, "undoped_conductivity_over_relaxation_time_1e18_per_ohm_m_s": {"300 K": 82, "600 K": 82, "900 K": 83}, "undoped_conductivity_over_relaxation_time_by_axis_1e18_per_ohm_m_s": {"a": {"300 K": 100, "600 K": 100, "900 K": 110}, "c": {"300 K": 35, "600 K": 37, "900 K": 39}}, "undoped_carriers_of_each_sign_per_cm3": {"300 K": 3.6e+20, "600 K": 3.8e+20, "900 K": 4.2e+20}, "fermi_level_below_the_valence_band_top_eV": {"300 K": [0.75, 0.75, 0.77, 1.13], "600 K": [0.76, 0.76, 0.78, 1.11], "900 K": [0.78, 0.78, 0.8, 1.09]}, "conductivity_mass_in_electron_masses": {"300 K": [0.2, 0.2, 0.21, 0.37], "600 K": [0.21, 0.21, 0.21, 0.36], "900 K": [0.22, 0.22, 0.23, 0.37]}, "seebeck_mass_in_electron_masses": {"300 K": [0.24, 0.24, 0.25, null], "600 K": [0.23, 0.23, 0.24, 0.15], "900 K": [0.23, 0.23, 0.23, 0.24]}, "highest_power_factor_over_relaxation_time_1e10_W_per_m_K2_s": {"300 K": 0.23, "600 K": 0.49, "900 K": 1.7}, "doping_at_that_power_factor_per_cm3": {"300 K": 6e+20, "600 K": 1e+21, "900 K": 1e+21}, "seebeck_coefficient_at_that_power_factor_microvolt_per_K": {"300 K": 6, "600 K": 8, "900 K": 15}, "overlap_of_these_bands_eV": 0.91}, "ground_state": {"method": "r²SCAN", "program": "our DFT code", "energy_above_hull_meV_per_atom": 12, "magnetic_order_without_4f_moments": "none"}, "notes_on_the_results": {"notes": ["The bands are r²SCAN's, corrected by a fit to HSE06's own levels at 78 k-points. Near the edges the fit misses a point that is left out of it by about 16 meV, on average.", "The bands have an overlap of 0.91 eV, against an overlap of 0.75 eV in r²SCAN. A narrow gap or an overlap can change much with the method, and these results with it. The 4f electrons of Sm are held in the core. That leaves out their moments, which would scatter the carriers, and their levels, which may lie in the gap and trap them.", "Within 0.3 eV of their top, the valence bands have maxima at a point near k = (0, 0, 0.12) (2 valleys, shared by 2 bands). Here k is in the reciprocal axes of the conventional cell. Valleys with a barrier of under 15 meV between them count as one.", "These bands leave out spin–orbit coupling, which our DFT code can't give with the PAW files that we made to hold 4f in the core. It would change the coefficient wherever it splits or moves a band's edge, and may well split the holes', which several bands share. In VASP's r²SCAN, the bands have an overlap of 0.74 eV with it, and an overlap of 0.74 eV without.", "BoltzTraP2 interpolated the bands from 669 k-points that symmetry leaves distinct, and misses further points in and around the overlap by about 3 meV.", "If the real crystal has a gap, even HSE06 may leave it too narrow or closed, since the structure was relaxed without one, which can move the bonds that set it.", "The undoped crystal's own electrons and holes change the coefficient by 10 μV/K or more up to 10²⁰ per cm³ at 300 K, up to 10²⁰ at 600 K and up to 10²⁰ at 900 K, and the second set's often at heavier doping and lower temperature too. Those values, of which some even have their sign reversed, hang on the overlap, and on giving electrons and holes the same relaxation time.", "The undoped values hang on the overlap, and the coefficient above all on the assumption that electrons and holes have the same relaxation time. At 300, 600 and 900 K the two sets disagree even in its sign, so the bands alone don't settle it.", "The highest power factor is sought among the dopings of 10¹⁷ to 10²¹ per cm³ that give the coefficient the carriers' own sign, and leave the Fermi level within 0.5 eV of the overlap. At 600 and 900 K it is still rising at one of those limits. At 300, 600 and 900 K its coefficient is under 100 μV/K in size, so the carriers' own conduction of heat would leave a poor thermoelectric.", "The remaining notes are on the crystal's structure and ground state.", "The crystal lies 12 meV per atom above another structure of this formula, one built by analogy with a form of SmAuSn, in space group F-43m."]}, "run_times": {"this_property": ["Our DFT code, r²SCAN single point with band energies, 7 runs (6 atoms, 486 k-points): from 12 s (bands at 10 k-points) to 30 s (bands at 246 k-points) on 4 vCPUs (AMD EPYC), summing to 2.4 min.", "Gaussian-process model of a hybrid's correction to the bands, 4 runs: 2 s each on 4 vCPUs (Intel Xeon), summing to 8 s.", "Our DFT code, HSE06 single point with band energies, 3 runs (6 atoms, 75 k-points, light settings): from 2.3 min (bands at 20 k-points) to 2.6 min (bands at 28 k-points) on 16 vCPUs (AMD EPYC), summing to 7.5 min.", "BoltzTraP2, band interpolation and Boltzmann transport (6 atoms, 11 bands, 669 irreducible k-points): 42 s on 4 vCPUs (Intel Xeon).", "BoltzTraP2, band interpolation and search for valleys (6 atoms, 11 bands, 669 irreducible k-points): 32 s on 4 vCPUs (Intel Xeon).", "Together these used 2.3 vCPU-hours."]}}